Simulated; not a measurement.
{"material": "amorphous Al₃₅Hf₃₅Zr₃₀ oxide", "nominal_atomic_percent": {"Al": 12.39, "Hf": 12.39, "O": 64.6, "Zr": 10.62}, "how_its_cells_were_made": "The learned potential PET-MAD-S 1.6 cooled 6 melts of about 97 atoms (starting temperature 4100 to 4500 K) at 90 to 99 K/ps, with its pressure corrected to DFT's, to 45% of their starting temperature, and then to 300 K in a few ps. VASP, in r²SCAN+rVV10 without spin, then relaxed each glass's atoms and volume at 0 K. Springs kept the hot anions from pairing. So fast a quench leaves more disorder than a real glass has, and the composition may really crystallise or unmix.", "cell": "Number 5 of 6. One cell's values scatter about the glass's.", "atoms_in_the_cell": {"Al": 12, "Hf": 12, "O": 64, "Zr": 11}, "structure": {"method": "A learned potential's quench, last relaxed in r²SCAN+rVV10 by our DFT code.", "cubic_cell_side_angstrom": 10.512, "positions_angstrom": {"Al": [[1.69, 4.67, 3.07], [6.97, 4.97, 7.61], [3.31, 8.15, 2.03], [1.98, 6.95, 4.87], [7.73, 1.69, 2.43], [8.74, 9.06, 4.63], [2.19, 4.51, 0.21], [2.11, 7.46, 9.88], [4.79, 2.68, 6.73], [4.45, 3.53, 9.58], [9.68, 2.97, 7.65], [1.68, 10.33, 0.47]], "Hf": [[6.1, 0.05, 4.54], [6.44, 7.31, 2.56], [2.0, 2.02, 8.16], [10.22, 1.98, 4.66], [7.58, 9.56, 0.09], [7.27, 2.67, 9.73], [9.91, 5.07, 9.69], [4.6, 5.56, 5.14], [9.03, 4.41, 2.23], [4.43, 0.41, 1.81], [3.09, 2.16, 4.25], [5.01, 4.03, 2.16]], "O": [[9.79, 6.71, 8.57], [8.64, 3.63, 0.34], [7.25, 8.88, 3.68], [1.14, 8.59, 0.33], [7.92, 5.0, 6.05], [9.23, 3.89, 4.36], [8.08, 1.09, 0.7], [5.1, 9.37, 5.96], [2.95, 4.71, 1.8], [7.08, 3.45, 2.73], [0.47, 2.13, 6.68], [9.15, 1.77, 8.97], [6.06, 4.13, 8.96], [1.56, 0.86, 4.53], [2.64, 9.83, 2.08], [0.52, 6.4, 5.77], [6.07, 6.86, 5.59], [3.6, 7.59, 0.35], [1.64, 8.73, 5.46], [5.62, 4.25, 6.51], [2.7, 3.09, 9.8], [0.5, 3.72, 8.59], [9.47, 2.33, 2.46], [4.85, 8.67, 8.37], [1.99, 7.92, 8.2], [3.82, 5.22, 9.76], [8.75, 7.74, 5.95], [9.83, 10.46, 4.46], [4.85, 3.6, 4.2], [7.73, 9.21, 8.66], [2.64, 5.35, 4.39], [3.75, 2.27, 2.27], [3.35, 0.31, 10.47], [6.66, 1.07, 8.61], [6.56, 6.57, 8.28], [8.44, 4.15, 8.38], [0.49, 0.43, 1.67], [8.56, 2.27, 6.41], [0.53, 3.8, 0.83], [10.1, 9.79, 7.45], [8.04, 6.08, 3.2], [3.44, 7.01, 5.97], [9.22, 6.02, 0.84], [7.86, 1.47, 4.2], [7.59, 9.91, 5.97], [4.36, 2.19, 8.35], [1.31, 3.11, 3.76], [4.15, 0.45, 4.03], [0.15, 5.57, 2.98], [2.96, 0.18, 7.72], [4.87, 8.65, 2.6], [6.6, 7.88, 0.6], [1.01, 0.95, 9.69], [6.25, 0.72, 2.58], [9.04, 8.8, 1.17], [10.0, 8.14, 3.62], [5.48, 2.8, 0.42], [3.13, 2.71, 6.23], [5.1, 5.95, 3.26], [5.94, 5.53, 1.04], [5.9, 1.71, 5.81], [1.25, 6.0, 10.34], [5.71, 10.29, 0.26], [1.98, 7.62, 3.09]], "Zr": [[9.26, 5.99, 4.86], [8.47, 0.35, 7.56], [6.56, 8.19, 6.91], [10.18, 1.9, 0.49], [7.19, 3.24, 5.0], [5.35, 6.57, 9.99], [3.28, 8.91, 6.8], [10.35, 7.45, 1.65], [0.06, 7.88, 7.25], [4.76, 0.15, 9.03], [1.07, 9.71, 3.64]]}}, "density": {"method": "The volume that VASP's r²SCAN+rVV10 gave after the learned potential's quench.", "known_error": "It was 4% from the measured density (root mean square) in 45 oxide glasses and dense films.", "g_per_cm3": 6.42}, "thermal_conductivity": {"method": "Calculated by the harmonic theory of Allen and Feldman, in r²SCAN+rVV10 without spin, by our plane-wave PAW DFT code. That relaxed the cell's atoms again at its volume, to 0.003 eV/Å, and found its force constants by perturbation theory, at 500 eV and Γ. They were interpolated to 4×4×4 wavevectors, with the long-ranged forces of the Born charges. A mode's diffusivity sums its couplings to the others by the heat flux, and we gave that sum's delta function a Gaussian's standard deviation of 1.3 meV, which is four spacings of the lower half of the modes. The modes have Bose–Einstein statistics, and the structure is frozen at every temperature. Anharmonicity, the long free paths of sound waves, any electrons' heat and a film's interfaces are left out.", "known_error": "It usually reads low, and it failed its check on films. For about 55 bulk oxide glasses at room temperature, it gave a median 0.8 of the measured value, and 0.65 to 1.1 for eight in ten. About a quarter of those were measured as diffusivities, which we multiplied by our own heat capacities. For 19 oxide and nitride films the median was 0.8 too, but that range was 0.5 to 1.6, and it predicted the changes between one laboratory's films no better than assuming none. In–Zn and In–Ga–Zn oxides read 0.45 to 0.75, and no oxide of Hf or Zr could be checked. Other temperatures are nearly unchecked, and the cold values can be much lower still, as Si₃N₄'s was at 100 K.", "at_300_k_w_per_m_k": 0.931, "along_x_y_and_z_at_300_k_w_per_m_k": [0.911, 0.946, 0.935], "by_temperature_w_per_m_k": {"100 K": 0.4, "150 K": 0.589, "200 K": 0.738, "250 K": 0.849, "300 K": 0.931, "400 K": 1.04, "500 K": 1.1, "600 K": 1.13}}, "dielectric_response": {"method": "Perturbation theory in r²SCAN+rVV10 by our DFT code, on a shifted 2×2×2 mesh, with the ions' part from the harmonic modes at Γ. One soft mode can dominate that part in a cell.", "known_error": "These weren't themselves checked against measurements. In 356 oxide cells both constants were a median 2% above those of a method in VASP, whose static constant erred by about 25% against measured oxides. That one was 1.6 to 1.8 times too high for five of nine films with much La or Zr, and only 0.4 to 0.6 of the four highest measured constants, those of Nb₂O₅, SrTa₂O₆, LaLuO₃ and a bismuth borate.", "electronic_dielectric_constant": 4.09, "static_dielectric_constant": 17.8, "mean_born_charges_e": {"Al": 2.91, "Hf": 5.0, "O": -2.34, "Zr": 4.98}}, "run_times": ["r²SCAN+rVV10 relaxation, perturbation theory with a field and Allen–Feldman sums in our DFT code (99 atoms): 598 s on 16 vCPUs (AMD EPYC)."]}